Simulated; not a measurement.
{"formula": "K2TiSi3O9", "space_group": "R3", "property": "refractive index and optical absorption", "method": {"name": "r²SCAN by independent particles, moved to HSE06's gap, without excitons, local fields, phonons or spin–orbit coupling", "program": "dft", "known_error": "In our tests on 54 crystals with direct gaps over 1.2 eV, it missed the refractive index measured below the gap by 3% on average, while Abbe numbers were about a quarter too high, and absorption near the edge was often only half the measured."}, "notes": ["The onsets share the error of HSE06's gap. In our tests on 35 oxides of early transition metals to which it gave over 4 eV, HSE06's gap was always wider than the measured one, mostly an edge of absorption, by 1.0 eV on average.", "Coordinates of k are in the reciprocal axes of the conventional cell.", "The remaining notes are on the crystal's structure and ground state.", "In a wide-gap oxide of Ti, V, Nb, Ta, Mo or W, the gap in r²SCAN is typically 0 to 15% below the measured edge of absorption, by our tests."], "structure": {"cell": {"a": 10.049, "c": 14.774}, "sites": [["K", "3a", 0, 0, 0], ["K", "9b", 0.0054, 0.7733, 0.5002], ["Ti", "3a", 0, 0, 0.2759], ["Ti", "3a", 0, 0, 0.758], ["Si", "9b", 0.0696, 0.3445, 0.3305], ["Si", "9b", 0.1189, 0.35, 0.8298], ["O", "9b", 0.0325, 0.3564, 0.2235], ["O", "9b", 0.045, 0.1763, 0.3516], ["O", "9b", 0.0783, 0.8943, 0.8352], ["O", "9b", 0.0885, 0.3867, 0.7255], ["O", "9b", 0.179, 0.1272, 0.1967], ["O", "9b", 0.1848, 0.092, 0.6827]], "relaxed_in": "r²SCAN", "starting_structure": "a measured one from the Crystallography Open Database"}, "values": {"refractive_index_at_long_wavelengths": 1.65, "electronic_permittivity": 2.71, "refractive_index_at_589_nm": 1.67, "refractive_index_at_589_nm_by_polarisation": {"across c": 1.68, "along c": 1.65}, "birefringence_at_long_wavelengths": 0.027, "birefringence_at_589_nm": 0.03, "abbe_number": 39, "onset_of_direct_absorption_at_1_per_μm_eV": 5.38, "onset_above_band_gap_eV": 0.05, "onset_of_direct_absorption_at_10_per_μm_eV": 5.41, "direct_absorption_at_589_nm_per_μm": 0, "efficiency_of_an_ideal_solar_cell_0.5_μm_thick_by_direct_absorption_percent": 0.0}, "ground_state": {"method": "r²SCAN", "program": "dft", "energy_above_hull_meV_per_atom": 5, "magnetic_order": "none"}, "notes_on_the_results": {"notes": ["Every transition is moved up by 1.36 eV, which makes the least direct gap 5.38 eV, as in HSE06. The band gap in HSE06 is 5.34 eV, and without phonons nothing is absorbed between the two.", "The transition across r²SCAN's least direct gap, at the zone-boundary point k = (0.5, 0, 0.5), is weak: its Kane energy 2|p|²/m is 0.17 eV, as a mean over polarisations (0.21 across c and 0.10 along c). That is summed over the 3 transitions within about 0.03 eV of the lowest. No transition at that point up to 3.0 eV higher has a mean Kane energy of 1 eV. But absorption is strong just above that gap, so the transition across the least direct gap doesn't describe the edge.", "Up to 12 eV, the mean ε₂, smoothed by 0.1 eV, has peaks of 2.5 at 6.1 eV, 2.3 at 6.5 eV and 2.3 at 8.4 eV.", "The remaining notes are on the crystal's structure and ground state.", "The crystal lies 5 meV per atom above another structure of this formula, a measured one (COD 9007381) in space group P6_3/m."]}, "run_times": {"this_property": ["HSE06 single point with band energies (30 atoms, 3×3×3 k-mesh, bands at 6 k-points): 59 s on 16 vCPUs (Intel Xeon).", "r²SCAN single point with independent-particle optics (30 atoms, 50 k-points, 198 bands, k·p interpolation between the k-points): 1.8 min on 4 vCPUs (AMD EPYC).", "r²SCAN single point with independent-particle optics (30 atoms, 50 k-points, 1 k-point for the optics, 63 empty bands): 51 s on 4 vCPUs (AMD EPYC).", "Together these used 26 vCPU-minutes."]}}